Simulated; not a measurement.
{"formula": "Y2MgSe4", "space_group": "Fd-3m", "property": "lattice thermal conductivity", "of": {"temperature_K": 600}, "method": {"name": "the phonons' Boltzmann equation with three-phonon, four-phonon and isotope scattering, and wave-like tunnelling between branches, on forces from r²SCAN+rVV10", "program": "The DFT code, phono3py 4.13 and FourPhonon 1.3, with our own scripts for the force constants", "known_error": "In our test of r²SCAN near 300 K on 44 crystals that are bonded in three dimensions, it lay typically 13% above single crystals' measured values and 50% above polycrystals', and one in ten was off by a factor of 2."}, "notes": ["The crystal is taken as perfectly ordered, and any mixing of its elements on one kind of site, as in a solid solution, would usually lower the conductivity, and greatly if their masses differ widely.", "The conductivity is a mean over directions, for the perfect lattice as it is at 0 K, whether or not that survives to this temperature.", "The force constants were fitted to the forces in 44 randomly displaced supercells, with Born charges found by perturbation theory with r²SCAN.", "The strongest bonds set the cubic forces' share, which says little of a loosely held atom.", "The carriers' medians are weighted by the heat that each mode carries, and that of the free path needn't be the product of the other two. These medians follow whichever modes still carry the heat, so more scattering can raise them.", "Branches are counted from the lowest at each wavevector.", "The phonons' mesh has 729 wavevectors, and a listed mode's share of the heat is that of all its equivalent wavevectors together. The modes nearest Γ also stand for the longer waves that the mesh misses, so their shares, and those of the lowest frequencies, depend on the mesh. The four-phonon rates are sampled at random, so the lifetime and share of a mode that is scattered mostly that way can be far off.", "Tunnelling between branches is in the conductivity, and is left out of the shares of the heat and of the medians.", "The grains' walls are taken to scatter every phonon.", "Wavevectors q are in the reciprocal axes of the conventional cell.", "The remaining notes are on the crystal's structure and ground state.", "The gap in r²SCAN+rVV10 is typically 20 to 30% too narrow, by our tests."], "caution": "Some of these results are doubtful; see the notes after them.", "structure": {"origin_choice": 2, "cell": {"a": 11.588}, "sites": [["Y", "16c", 0, 0, 0], ["Mg", "8b", 0.375, 0.375, 0.375], ["Se", "32e", 0.2459, 0.2459, 0.2459]], "relaxed_in": "r²SCAN+rVV10", "starting_structure": "a calculated one from the Materials Project"}, "values": {"conductivity_W_per_m_K": 2.8, "isotopically_pure_conductivity_W_per_m_K": 2.8, "conductivity_in_100_nm_grains_W_per_m_K": 1.8, "frequency_below_which_heat_is_carried_in_100_nm_grains_cm-1": {"50%": 46, "90%": 136}, "percent_of_heat_by_the_lowest_three_branches_in_100_nm_grains": 58, "lattice_thermal_diffusivity_mm2_per_s": 1.9, "isochoric_heat_capacity_MJ_per_m3_K": 1.47, "heat_carriers": {"median_free_path_nm": 42, "median_speed_km_per_s": 2.1, "median_lifetime_ps": 17, "percent_of_heat_capacity_that_carries_half_the_heat": 0.69}, "frequency_below_which_heat_is_carried_cm-1": {"50%": 31, "90%": 98}, "percent_of_heat_by_frequency_cm-1": {"0 to 20": 17, "20 to 40": 42, "40 to 60": 18, "60 to 80": 8, "80 to 100": 6, "100 to 120": 3, "120 to 140": 1, "140 to 160": 2, "over 160": 4}, "percent_of_heat_by_branch": {"1": 22, "2": 29, "3": 22, "4": 3, "5": 2, "6": 7, "7 to 42": 16}, "modes_that_carry_the_most_heat": [{"branch": 3, "at": "q = (1/9, 1/9, 1/9)", "equivalent_wavevectors": 8, "frequency_cm-1": 25, "speed_km_per_s": 4.5, "lifetime_ps": 61, "percent_of_heat": 10.5}, {"branch": 3, "at": "q = (2/9, 0, 0)", "equivalent_wavevectors": 6, "frequency_cm-1": 26, "speed_km_per_s": 4.0, "lifetime_ps": 45, "percent_of_heat": 4.2}, {"branch": 1, "at": "q = (1/9, 1/9, 1/9)", "equivalent_wavevectors": 8, "frequency_cm-1": 11, "speed_km_per_s": 2.0, "lifetime_ps": 120, "percent_of_heat": 4.0}, {"branch": 2, "at": "q = (1/9, 1/9, 1/9)", "equivalent_wavevectors": 8, "frequency_cm-1": 11, "speed_km_per_s": 2.0, "lifetime_ps": 120, "percent_of_heat": 4.0}, {"branch": 2, "at": "q = (2/9, 0, 0)", "equivalent_wavevectors": 6, "frequency_cm-1": 15, "speed_km_per_s": 2.3, "lifetime_ps": 110, "percent_of_heat": 3.6}, {"branch": 1, "at": "q = (2/9, 0, 0)", "equivalent_wavevectors": 6, "frequency_cm-1": 15, "speed_km_per_s": 2.3, "lifetime_ps": 110, "percent_of_heat": 3.6}, {"branch": 1, "at": "q = (1/3, 1/9, 1/9)", "equivalent_wavevectors": 24, "frequency_cm-1": 23, "speed_km_per_s": 2.3, "lifetime_ps": 36, "percent_of_heat": 3.4}, {"branch": 2, "at": "q = (2/9, 2/9, 0)", "equivalent_wavevectors": 12, "frequency_cm-1": 22, "speed_km_per_s": 2.4, "lifetime_ps": 62, "percent_of_heat": 3.4}], "heat_capacity_weighted_anharmonic_linewidth_percent_of_frequency": 2.8, "that_linewidth_without_four_phonon_scattering_percent": 1.7, "cubic_forces_at_classical_thermal_displacements_percent_of_harmonic": 28, "four_phonon_percent_of_heat_carrying_phonons_scattering": 20, "tunnelling_percent_of_conductivity": 9}, "ground_state": {"method": "r²SCAN+rVV10", "program": "dft", "energy_above_hull_meV_per_atom": 7, "magnetic_order": "none"}, "notes_on_the_results": {"notes": ["The conductivity would be 24% higher without four-phonon scattering, and unchanged in the relaxation-time approximation.", "Our own correction for the longest sound waves, which phono3py's mesh samples poorly, gives 13% of the conductivity.", "Tunnelling isn't calculated again for the mean values without four-phonon scattering, with one isotope of each element and in grains, but is held at 0.23 W/(m K).", "By the fitted force constants, the lowest optical mode at Γ is 48 cm⁻¹, with 52% of its kinetic energy on Se and 48% on Y; and the lowest mode of the waves that double the cell, at L, is 37 cm⁻¹, moving the atoms mostly across the wavevector, with 60% of its kinetic energy on Se and 38% on Y. Under 40 cm⁻¹ the fit can be off by tens of cm⁻¹, and can hide a weak instability.", "A separate calculation of its harmonic spectrum, by frozen waves, found no imaginary mode at its own wavevectors."]}, "run_times": {"this_property": ["Drawing of randomly displaced supercells: 1 s on 4 vCPUs (AMD EPYC).", "r²SCAN+rVV10 single point, 48 runs: from 8 s (42 atoms, 4 k-points) to 49 s (70 atoms, 12 k-points) on 16 vCPUs (AMD EPYC), summing to 16 min.", "r²SCAN DFPT permittivity and Born charges with their ground state (14 atoms, 4×4×4 k-mesh, further k-points of its own for the field's response): 11 s on 16 vCPUs (AMD EPYC).", "phono3py and FourPhonon, phonon Boltzmann transport with three-phonon scattering and randomly sampled four-phonon processes, after a fit of force constants to given forces (14 atoms, 729 three-phonon q-points): 1.9 min on 16 vCPUs (AMD EPYC).", "Together these used 4.8 vCPU-hours."]}}